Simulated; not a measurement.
{"formula": "Mn2IBr3", "space_group": "P-3m1", "property": "magnetic ground state among collinear orders", "method": {"name": "r²SCAN+U+rVV10 (U = 1.7 eV on Mn)", "program": "dft", "known_error": "On oxides and halides with a U in our tests, it told rightly whether a magnet has a net moment or is an antiferromagnet in 158 of 184, missed measured ordered moments by 0.3 μB on average, and gave an order to 10 of 11 that really have none. Its competing phases and elements may have used any of our builds. Put on one zero, their energies agreed within 0.13 meV per atom in nine of ten, but about one magnetic run in fifty ended in another state."}, "notes": ["The moments are spins alone, and a site's is that within a sphere whose radius is about 0.4 of its atom's shortest bond.", "A label such as Mn1 counts that element's sites, in the structure's order.", "The values with spin–orbit coupling rest on a further run, with no atom moved and the spins started along c. All the others leave it out.", "In our tests on five chlorides and bromides, the gap in r²SCAN with a U was up to 1.5 eV too narrow.", "With spin–orbit coupling a gap in r²SCAN+U+rVV10 is usually too narrow, so it needn't be nearer the real one than the gap without."], "caution": "Some of these results are doubtful; see the notes after them.", "values": {"magnetic_order": "antiferromagnetic", "kind_of_order_is_decided_in_this_method": true, "net_moment_μB_per_formula_unit": 0.0, "site_moments_μB": {"Mn1": [4.58, -4.58], "Mn2": [4.57, -4.57], "I": [0.06, -0.06], "Br": [0.06, -0.06]}, "with_spin_orbit": {"sizes_of_spin_moments_μB": {"Mn": 4.57}}, "without_it_on_the_same_k_points": {"sizes_of_spin_moments_μB": {"Mn": 4.57}}, "list_of_orders": [{"order": "the ground state's order (spins opposed in none of the Mn1–Mn2 pairs at 3.93 Å and all of the Mn1–Mn1 pairs at 6.49 Å)", "energy_meV_per_magnetic_atom": -1.0}, {"order": "parallel spins", "energy_meV_per_magnetic_atom": 0}, {"order": "spins opposed in 1/3 of the Mn1–Mn2 pairs at 3.93 Å and all of the Mn1–Mn1 pairs at 6.49 Å", "energy_meV_per_magnetic_atom": 0.6}, {"order": "spins opposed in all of the Mn1–Mn2 pairs at 3.93 Å and none of the Mn1–Mn1 pairs at 6.49 Å", "energy_meV_per_magnetic_atom": 1.5}]}, "structure": {"cell": {"a": 7.861, "c": 6.486}, "sites": [["Mn", "1a", 0, 0, 0], ["Mn", "3e", 0.5, 0, 0], ["I", "2d", "1/3", "2/3", 0.2717], ["Br", "6i", 0.1665, 0.8335, 0.7709]], "relaxed_in": "r²SCAN+U+rVV10 (U = 1.7 eV on Mn)", "starting_structure": "a calculated one from the Alexandria database"}, "ground_state": {"method": "r²SCAN+U+rVV10", "program": "dft", "energy_above_hull_meV_per_atom": 7}, "notes_on_the_results": {"notes": ["By their coarse meshes of k-points, the list's energies can be several meV off.", "Spins are parallel out to 3.93 Å, and opposed in all of the Mn1–Mn1 pairs at 6.49 Å and in all of the Mn2–Mn2 pairs at 6.49 Å. The spins form alternating (001) layers, 6.5 Å apart.", "This is the lowest state found from 13 collinear starts. The list's distances and energies, per Mn, are from rougher runs with fewer k-points, on the structure relaxed from parallel spins. With the full k-points, and relaxed only where that promised a gain, this state lies 1.0 meV per Mn below parallel spins. Relaxing this order promised next to no gain, so its structure is the one to which the parallel start relaxed. The list leaves out further states, from +1.3 up.", "The ground state's band edges weren't searched for again with spin–orbit coupling, so its gap with that may be too wide."]}}